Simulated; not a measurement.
{"formula": "MgNi2RuC", "space_group": "P4/mmm", "property": "relaxed structure and formation energy", "method": {"name": "r²SCAN", "program": "dft", "known_error": "On alloys and other crystals with few anions or none in our tests, it missed measured formation enthalpies by 0.05 eV per atom and volumes by 1.5% on average. Its competing phases and elements may have used any of our builds. Put on one zero, their energies agreed within 0.13 meV per atom in nine of ten, but about one magnetic run in fifty ended in another state."}, "notes": ["A learned potential took the relaxation's first steps, and DFT finished it. No distortion of lower symmetry was looked for, except any that an order of spins or orbitals brings, so the crystal may be unstable against one.", "The hull is built from a list of measured and predicted phases of these elements, in the same method. Most of those were relaxed by a learned potential and then loosely by DFT, which in a few left the potential's cell as it was.", "In our tests the cohesive energies of 22 transition metals missed by 0.4 eV per atom on average, and a compound carries its elements' errors in proportion.", "The states at the Fermi level are averaged over about 0.1 eV.", "Our list of phases has no other structure of this formula, so none was compared."], "values": {"formation_energy_eV_per_atom": -0.112, "energy_above_hull_meV_per_atom": 11, "cohesive_energy_eV_per_atom": 5.1, "band_gap_eV": 0.0, "states_at_fermi_level_per_eV_per_atom": 0.12, "unenhanced_sommerfeld_coefficient_mJ_per_K2_per_mol_of_atoms": 0.29, "density_g_per_cm3": 7.34, "volume_Å3_per_atom": 11.53, "magnetic_order": "none", "dimensions_of_bonding": 3, "is_polar": false, "nearest_neighbours_Å": {"Ni–C": 1.9, "Ru–C": 1.99, "Mg–Ru": 2.69}, "neighbours": {"Mg": "4 Ru at 2.69 Å and 8 Ni at 2.75 Å [cuboctahedron]", "Ni": "2 C at 1.90 Å (180° apart), 4 Ni at 2.69 Å, 4 Mg at 2.75 Å and 4 Ru at 2.75 Å", "Ru": "2 C at 1.99 Å (180° apart), 4 Mg at 2.69 Å and 8 Ni at 2.75 Å", "C": "4 Ni at 1.90 Å and 2 Ru at 1.99 Å [CNi₄Ru₂ octahedron]"}, "shortest_distances_of_other_pairs_Å": {"Mg–Mg": 3.81, "Ru–Ru": 3.81}, "lowest_mixture_of_other_formulas": [{"formula": "Mg2Ni6C", "space_group": "Fm-3m", "share_of_atoms": 0.6, "formation_energy_eV_per_atom": -0.18, "structure_is_from": "Alexandria"}, {"formula": "Ru", "share_of_atoms": 0.156}, {"formula": "C", "share_of_atoms": 0.133}, {"formula": "Mg3Ru2", "space_group": "P4_132", "share_of_atoms": 0.111, "formation_energy_eV_per_atom": -0.138, "structure_is_from": "the Materials Project"}], "energy_above_that_mixture_meV_per_atom": 11}, "structure": {"cell": {"a": 3.807, "c": 3.976}, "sites": [["Mg", "1a", 0, 0, 0], ["Ni", "2e", 0, 0.5, 0.5], ["Ru", "1c", 0.5, 0.5, 0], ["C", "1d", 0.5, 0.5, 0.5]], "relaxed_in": "r²SCAN", "before_relaxation": {"source": "a calculated one from the Alexandria database", "space_group": "P4/mmm", "cell": {"a": 3.839, "c": 4.003}, "sites": [["Mg", "1a", 0, 0, 0], ["Ni", "2e", 0, 0.5, 0.5], ["Ru", "1c", 0.5, 0.5, 0], ["C", "1d", 0.5, 0.5, 0.5]]}}, "notes_on_the_results": {"notes": ["The formation energy is relative to hcp Mg, ferromagnetic fcc Ni, hcp Ru and graphite.", "No lower state came from starting with parallel spins.", "It has no gap, as the valence and conduction bands overlap, by at least 0.52 eV."]}, "run_times": {"relaxation_and_ground_state": ["The learned potential PET-OMat, first guess at the structure, which DFT may not use (5 atoms): 16 s on 4 vCPUs (Intel Xeon).", "r²SCAN single point, 5 runs (5 atoms): from 5 s (588 k-points, light settings) to 9 s (588 k-points, spin-polarised, light settings) on 4 vCPUs (AMD EPYC), summing to 36 s.", "r²SCAN relaxation (5 atoms, 600 k-points, 4 steps): 9 s on 4 vCPUs (AMD EPYC).", "r²SCAN single point with band energies, 2 runs (5 atoms, 700 k-points): 7 s (bands at 20 k-points) and 11 s (bands at 333 k-points) on 4 vCPUs (AMD EPYC).", "r²SCAN single point with band energies (5 atoms, 700 k-points, bands at 1,063 k-points): 6 s on 16 vCPUs (AMD EPYC).", "Together these used 6.9 vCPU-minutes."]}}